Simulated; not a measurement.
{"formula": "K5AgBi2", "space_group": "R-3m", "property": "band gap", "method": {"name": "HSE06, without phonons or spin–orbit coupling, but for the values that name the coupling", "program": "dft", "known_error": "In our tests on 56 compounds of Tl, Pb or Bi, HSE06 without spin–orbit coupling missed the measured gap by 0.5 eV on average, and was usually too wide."}, "notes": ["The change that spin–orbit coupling makes to the gap is from HSE06 made self-consistent with it.", "The gap with the coupling is the one to compare with measurement.", "In our tests on 16 gaps under 4 eV, HSE06 with the coupling was 0.2 eV narrower than measured on average, and it can be 1 eV narrower in an ionic crystal.", "Coordinates of k are in the reciprocal axes of the conventional cell.", "The remaining notes are on the crystal's structure and ground state.", "The ground state's two gaps alone don't show whether spin–orbit coupling has inverted the bands."], "caution": "Some of these results are doubtful; see the notes after them.", "values": {"band_gap_eV": 0.78, "gap_type": "indirect", "valence_top_at": "zone-boundary point k = (0, 0, 1.5)", "conduction_bottom_at": "Γ", "least_direct_gap_eV": 0.98, "least_direct_gap_at": "Γ", "band_gap_with_spin_orbit_eV": 0.3, "least_direct_gap_with_spin_orbit_eV": 0.53}, "structure": {"cell": {"a": 6.005, "c": 29.308}, "sites": [["K", "3a", 0, 0, 0], ["K", "6c", 0, 0, 0.1314], ["K", "6c", 0, 0, 0.2826], ["Ag", "3b", 0, 0, 0.5], ["Bi", "6c", 0, 0, 0.4067]], "relaxed_in": "r²SCAN+rVV10", "starting_structure": "a calculated one from the Alexandria database"}, "ground_state": {"method": "r²SCAN+rVV10", "program": "dft", "energy_above_hull_meV_per_atom": 1, "band_gap_eV": 0.71, "band_gap_with_spin_orbit_eV": 0.31, "magnetic_order": "none"}, "notes_on_the_results": {"notes": ["In so narrow a gap the coupling may have inverted the bands, which this calculation doesn't check."]}, "run_times": {"this_property": ["HSE06 single point with band energies (8 atoms, 49 k-points, bands at 3 k-points): 21 s on 16 vCPUs (AMD EPYC).", "HSE06+SOC single point with band energies (8 atoms, 49 k-points, bands at 1 k-point): 57 s on 32 vCPUs (AMD EPYC).", "Together these used 36 vCPU-minutes."]}}